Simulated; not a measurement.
{"formula": "ErPdSb", "space_group": "F-43m", "property": "piezoelectric response", "method": {"name": "r²SCAN, from the Berry phases and stresses of strained cells, the Born charges and the vibrations at Γ, at 0 K", "program": "our DFT code", "known_error": "In our tests of r²SCAN on three crystals like wurtzite, d₃₃ was 2 to 20% from the measured one, and a soft crystal's coefficients, or those whose electrons' and atoms' parts largely cancel, can be much further off; none of those tests used our PAW files with 4f in the core."}, "notes": ["The coefficients are the independent ones of one domain, in Voigt's notation, with x along a and y in the plane of a and b. e is for a held strain, and d for a free crystal. Both change sign in the inverted crystal.", "The values leave out spin–orbit coupling.", "The remaining notes are on the crystal's structure and ground state.", "Er is calculated as trivalent, with its 4f electrons held in the core, so their moment and levels are left out. Its PAW file is pslibrary's, regenerated with an added f projector that was set by agreement with VASP.", "The ground state's values with spin–orbit coupling are our DFT code's without it, plus the changes that VASP finds in r²SCAN, since our DFT code can't add it with our PAW files that hold 4f electrons in the core."], "caution": "The crystal's structure or ground state is in some doubt; see the notes after the results.", "values": {"largest_longitudinal_e_C_per_m2": 0.38, "largest_longitudinal_d_pC_per_N": 3.5, "largest_shear_d_pC_per_N": 6.0, "size_of_hydrostatic_d_pC_per_N": 0.0, "largest_longitudinal_g_mV_m_per_N": 21.3, "largest_thickness_coupling_k2_percent": 0.5, "largest_shear_thickness_coupling_k2_percent": 1.2, "largest_clamped_film_e31f_C_per_m2": 0.35, "largest_harvesting_figure_GPa": 0.76, "e_C_per_m2": {"e14": 0.33}, "d_pC_per_N": {"d14": 6.0}, "elastic_constants_GPa": {"C11": 160, "C12": 71.1, "C44": 54.2}}, "structure": {"cell": {"a": 6.518}, "sites": [["Er", "4a", 0, 0, 0], ["Pd", "4c", 0.25, 0.25, 0.25], ["Sb", "4b", 0.5, 0.5, 0.5]], "relaxed_in": "r²SCAN", "starting_structure": "a calculated one from the Materials Project"}, "ground_state": {"method": "r²SCAN", "program": "our DFT code", "energy_above_hull_meV_per_atom": 0, "magnetic_order_without_4f_moments": "none"}, "notes_on_the_results": {"notes": ["The longitudinal e is largest in size along [111], at +0.38 C/m². Of that, −0.05 comes from the electrons with the atoms held, and +0.43 from the atoms' shifts, to which the vibration at 142 cm⁻¹ (54% Er and 39% Sb, by kinetic energy) gives +0.46.", "A plate's most nearly longitudinal thickness vibration has a coupling k² of up to 0.5%, with the plate's normal along [111]. Along it, the static permittivity with the cell held is 18.2, and the stiffness against stretching is 173 GPa. A shear thickness vibration's k² is up to 1.2%, with the normal along [110]. Its motion is along (x, y, z) = (0.00, 0.00, 1.00), with an e of 0.33 C/m² in size and a stiffness at zero field of 54.2 GPa. The static permittivity along that normal is 18.2.", "In a film that its substrate holds in the plane, the transverse coefficient e₃₁,f, which is the charge on its faces for a stretch in the plane, is up to 0.35 C/m² in size, with the film's normal along (x, y, z) = (0.47, 0.47, 0.75). With that normal, e₃₁,f is −0.35 C/m² for a stretch along (x, y, z) = (0.71, −0.71, 0.00), against −0.20 for one across that. Of the −0.35, +0.04 comes from the electrons with the atoms held, and −0.39 from the atoms' shifts, to which the vibration at 142 cm⁻¹ (54% Er and 39% Sb, by kinetic energy) gives −0.43. The harvesting figure e₃₁,f²/ε is up to 0.76 GPa, with the normal along (x, y, z) = (0.47, 0.47, 0.75), where the film's relative permittivity is 18.4.", "In size, the largest longitudinal d is 3.5 pC/N, along [111]. The largest voltage coefficient g of a plate with electrodes on its faces, which is d over the free crystal's permittivity, both along its normal, is 21.3 mV m/N, along [111]. The largest shear coefficient of any cut is 6.0 pC/N in size, with the field along [001], and the shear in the plane normal to the field. The crystal isn't polar, so an equal pressure on all sides gives no polarisation.", "The remaining notes are on the crystal's structure and ground state.", "Without spin–orbit coupling, a narrow gap in r²SCAN of a compound of Sb, Te, Hg or Tl can be too wide as well as too narrow."]}, "run_times": {"this_property": ["Our DFT code, r²SCAN DFPT Γ-point phonons, permittivity and Born charges with their ground state (3 atoms, 7×7×7 k-mesh, 10×10×10 non-uniform k-mesh for the field's response in a reduced basis): 2.1 min on 4 vCPUs (AMD EPYC).", "Our DFT code, r²SCAN single point with Berry-phase polarisation, 3 runs (3 atoms, 7×7×7 k-mesh): 8 to 17 s each on 4 vCPUs (AMD EPYC), summing to 41 s.", "Together these used 11 vCPU-minutes."]}}